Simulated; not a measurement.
{"step": "Ru(dmbd)(CO)3* → Ru(dmbd)(CO)2* + CO*", "covered_by": "CO*, 6 in the cell, or 3.8 a nm²", "abbreviations": {"dmbd": "2,3-dimethylbutadiene, C6H10"}, "face": "Ru(0001)", "about": "Part of a network of reactions for the thermal atomic layer deposition of Ru on itself. The slab was cut from the crystal at rev-vdW-DF2's lattice (a = 2.711, c = 4.276 Å), and is 6.4 Å thick, with its lowest 50% of atoms held. In rev-vdW-DF2's tests of this slab with Cl, CO and an adatom, a finer k-mesh than the energies' moved an energy of adsorption by up to 0.01 eV (0.5%), a wider cell (where the site was the same) by 0.01 eV (0.6%), and more held layers by 0.07 eV (3.3%), where the percentages are of those energies' mean size.", "method": "Plane-wave PAW DFT in our DFT code. rev-vdW-DF2 made the structures and vibrations, from starts that learned potentials proposed, and r²SCAN+rVV10, optB88-vdW and RPBE are single points on those structures. optB88-vdW is close kin to rev-vdW-DF2, so their agreement shows little. RPBE has no dispersion, so it binds large fragments too weakly, to the slab and to each other. A star marks what is adsorbed. Energies are electronic, with no zero-point energy unless they say so. PET-MAD ran with D3 dispersion. The slab is Ru100, with its lowest 50 atoms held, in a cell of 1.59 nm² by 25 Å, with a dipole correction. Its k-mesh is 2×2 shifted for structures and 3×3 shifted for energies, which are extrapolated from a Gaussian smearing of 0.2 eV. Each energy had a search for lower electronic states. rev-vdW-DF2's also tested for a magnet, and the other methods have spin only where it found one. In a bond or a structure the slab's atoms are marked (s) and the layer's (l), and z is from the slab's highest atom under the layer alone. Atoms count as bonded within 1.22 times the sum of their covalent radii plus 0.1 Å, and hollows of different stacking aren't told apart. Wavenumbers are with the slab held still, so by the reduced mass the stretch of a bond to one of its atoms is too low, by up to about half where that atom is much the lighter. The layer is held still too, so the stretch of a heavy atom's bond to one of its light atoms can be several times too low. The layer's copies are spectators, and whatever the equation names is added to them. Every structure has that same count, which stay whole on the slab but are arranged anew, and its energy is taken against the layer alone, as its own search arranged it, which needn't be the lowest way. What is added can squeeze the spectators into the rest of a small cell, which can cost more than on a wide face at this coverage. Only a metal atom that is added, bare or in a complex, may bond to spectators, and not if one of its ligands is their like. Any other bond to one counts as another species, and so as another step. Whether such a layer would form, or last at a process's temperature, isn't tested here. Each reactant and product is at its lowest found, in a cell of its own with the whole layer. But Ru(dmbd)(CO)3* was sought by landing the free molecule, so a lower form may lie behind a barrier. A path may pass through such a form, and the values still count from the given one.", "the_layer_alone_in_rev-vdW-DF2": {"copies_by_their_bonds": {"C to 1 Ru": 6}}, "search": "The learned potential PET-MAD began 18 scans and 40 guesses with the bonds half made, tried tops in 64 further arrangements of the spectators, and refined the lowest. DFT tried 3 of its lowest paths, and a lower one may exist. Moves between sites, of the spectators too, are taken to be faster than the step.", "known_errors": ["Against 15 barriers of small molecules on Ru, Rh, Ir and NiAl, derived from measurements (three are those of functionals that match molecular beams, one of them RPBE), the mean absolute error was 0.41 eV (46% of the mean size) in rev-vdW-DF2, 0.50 (55%) in r²SCAN+rVV10, 0.35 (39%) in optB88-vdW and 0.16 (18%) in RPBE. On average rev-vdW-DF2 put the 7 from the gas 0.56 eV (77%) too low, the 5 splittings on the surface 0.29 eV (31%) too low and the 3 recombinations 0.28 eV (22%) too high. In rev-vdW-DF2, 29 differences between them of over 0.2 eV (0.87 on average) were 58% off, and 86% had the right sign. So rev-vdW-DF2 missed our pass mark (0.2 eV and 25%, with differences under 50% off and 85% right in sign). RPBE met it. Trends between faces are barely tested. No measured case had a halogen, a precursor or a large ligand, or was on Mo or a silicide.", "In all 26 whole reactions that were checked against tabulated enthalpies (of metal halides, carbonyls and RuO₄), all four methods put the way from the gaseous precursor to the film too far uphill, by a mean 1.6 to 1.9 eV a molecule (47% to 57% of the mean size). Their spread doesn't show this error, and how it's shared among the steps is unknown.", "That check is of clean faces. Among spectators only two values were checked, water's binding among O on Ru and CO's barrier to burning among O on Rh (with 0.44 of a layer, against the measured 0.5), and the mean absolute error was 0.18 eV (20% of the mean size) in rev-vdW-DF2, 0.33 (37%) in r²SCAN+rVV10, 0.18 (21%) in optB88-vdW and 0.27 (30%) in RPBE. These are too few for a pass.", "A lower arrangement may exist. A fragment that is no step's reactant has seldom had such a start.", "Of 161 random states and tops on covered faces, a search twice as long from another seed found one lower by over 0.1 eV for 29 (18%), by 1.12 eV at most, and only a higher one for 25. It found one for 1 of the 2 that had none.", "In 14 random cases with no spin in the narrower cells, VASP's r²SCAN+rVV10 gave the saddles' heights over their two ends within 0.008 eV of this program's on average (1.0% of their mean size), and 0.04 eV at worst."], "outcome": "The top is a saddle that was converged on DFT's forces, with a negative curvature along its mode. DFT relaxations from its two sides gave the structures before and after it. Those could stop at 0.05 eV/Å, so either may be a shelf and no true minimum.", "top_above_the_reactants_eV": {"covered": {"rev-vdW-DF2": 0.33, "r²SCAN+rVV10": 0.38, "optB88-vdW": 0.28, "RPBE": -0.34, "range": "0.72 eV, 217% of their mean size (0.10 eV without RPBE)"}}, "top_above_the_free_molecule_eV": {"covered": {"rev-vdW-DF2": -3.55, "r²SCAN+rVV10": -4.16, "optB88-vdW": -3.35, "RPBE": -0.42, "range": "3.74 eV, 130% of their mean size (0.81 eV without RPBE)", "signs": "agree"}, "clean": {"rev-vdW-DF2": -3.56, "r²SCAN+rVV10": -4.22, "optB88-vdW": -3.36, "RPBE": -0.95}}, "rise_of_the_top_from_the_clean_face_eV": {"rev-vdW-DF2": 0.02, "r²SCAN+rVV10": 0.05, "optB88-vdW": 0.01, "RPBE": 0.54, "range": "0.53 eV, 342% of their mean size (0.04 eV without RPBE)", "signs": "too near zero to tell"}, "entrance": "PET-MAD pressed the molecule through the layer onto the slab and lifted it off in several ways, and DFT relaxed only the highest point of the lowest one or two, with the height of its centre held and springs that keep its bonds from stretching far, which can raise it. A point whose layer then moved by over 0.8 Å is passed over, so the easiest way in may be lower. It lay 2.5 Å from the slab, and at -0.44 eV against the free molecule in rev-vdW-DF2. So no clear barrier over the gas was seen, but the potential may hide one further in. The layer moved by up to 0.3 Å in that relaxation, so a point further in may lie higher.", "rates": {"about": "By transition-state theory, at kT/h over the highest in free energy of the top and the two sides, with no tunnelling, diffusion or count of equivalent paths. Where two fragments meet, a constant is per site, and is to be multiplied by both coverages. The adsorbate's atoms vibrate harmonically on a rigid slab, with imaginary modes and those under 50 cm⁻¹ raised to that, which understates the entropy of what is loosely bound. They leave out the layer's own vibrations and the entropy of its arrangements. The products apart have no energy here, so no rise to them is counted.", "°C": [200, 300, 400], "forward": {"rev-vdW-DF2_zero_point_change_to_the_top_eV": 0.09, "rev-vdW-DF2_prefactor_over_the_top_at_300_°C_per_s": "1.0e+13", "log10_rate_constant_per_s": {"rev-vdW-DF2": [8.5, 9.3, 9.8], "r²SCAN+rVV10": [8.0, 8.9, 9.5], "optB88-vdW": [9.1, 9.8, 10.3], "RPBE": [13.0, 13.1, 13.1], "range": [5.0, 4.2, 3.6], "range_without_RPBE": [1.1, 0.9, 0.8]}}, "from_the_gas": {"about": "Of an ideal gas that is trapped at every collision, and then either leaves or takes this step, on 15 sites a nm². It assumes a free way to where the path begins, which may be a ready hole in the layer, so the real chance may be orders of magnitude lower.", "collisions_per_site_and_s_at_10_Pa": [4900.0, 4500.0, 4100.0], "log10_chance_per_collision_if_the_way_in_is_free": {"rev-vdW-DF2": [0.0, 0.0, 0.0], "r²SCAN+rVV10": [0.0, 0.0, 0.0], "optB88-vdW": [0.0, 0.0, 0.0], "RPBE": [-6.0, -6.2, -6.3], "range": [6.0, 6.2, 6.3], "range_without_RPBE": [0.0, 0.0, 0.0]}}}, "in_rev-vdW-DF2": {"apart": {"Ru(dmbd)(CO)3*": "Ru to 3 Ru; C to 1 Ru (×3); C to 3 Ru (×2); H to 1 Ru"}, "along_the_path": {"before": {"eV_against_the_top_on_the_structures_mesh": -0.04, "parting_Ru1–C20_Å": 2.22, "bonded": "Ru to 3 Ru; C to 3 Ru (×3); O to 1 Ru (×3)"}, "top": {"eV_against_the_top_on_the_structures_mesh": 0.0, "parting_Ru1–C20_Å": 2.47, "bonded": "Ru to 3 Ru; C to 3 Ru; O to 1 Ru (×2); C to 2 Ru (×2)"}, "after": {"eV_against_the_top_on_the_structures_mesh": -0.35, "parting_Ru1–C20_Å": 3.72, "bonded": "Ru to 3 Ru; C to 3 Ru (×2); O to 1 Ru (×2); C to 2 Ru"}}, "at_the_top": {"bonds_to_the_slab_Å": {"Ru1–Ru(s)": [2.65, 2.7, 3.13], "C18–Ru(s)": [2.08, 2.22, 2.3], "O19–Ru(s)": [2.18], "C20–Ru(s)": [1.93, 2.34], "C22–Ru(s)": [2.04, 2.43], "O23–Ru(s)": [2.28]}, "own_bonds_Å": {"Ru1–C2": 2.18, "Ru1–C5": 2.22, "C2–C5": 1.43, "C5–C6": 1.5, "Ru1–C10": 2.26, "C5–C10": 1.44, "Ru1–C11": 2.23, "C10–C11": 1.43, "C10–C14": 1.5, "Ru1–C18": 2.05, "C18–O19": 1.25, "Ru1–C20": 2.47, "C20–O21": 1.21, "Ru1–C22": 2.01, "C22–O23": 1.23}, "bader_charge_e": -1.01, "bader_charges_e": {"Ru1": 0.64, "C2": -0.1, "C5": -0.07, "C6": 0.03, "C10": -0.06, "C11": -0.14, "C14": 0.03, "C18": 0.4, "O19": -1.06, "C20": 0.56, "O21": -1.1, "C22": 0.54, "O23": -1.1}, "work_function_eV": {"the_layer_alone": 5.92, "with_it": 5.12}, "wavenumbers_cm-1": "71i 45 71 83 97 114 133 146 162 165 179 188 209 222 240 259 282 298 316 337 346 361 386 393 410 433 435 444 465 474 498 541 589 712 767 836 895 925 966 981 988 991 1006 1019 1173 1267 1330 1364 1368 1386 1389 1422 1433 1449 1454 1463 1475 1530 1616 2940 2942 3000 3010 3032 3037 3046 3061 3115 3117", "to_the_nearest_spectators_Å": ["O19–C(l) 3.03", "O19–C(l) 3.16", "O23–C(l) 3.22"], "structure_Å": "Ru1 0.00 0.00 2.15; C2 -1.15 0.56 3.91; H3 -0.94 1.61 4.11; H4 -2.21 0.31 3.91; C5 -0.23 -0.47 4.31; C6 -0.71 -1.78 4.87; H7 -0.63 -1.75 5.97; H8 -1.77 -1.94 4.62; H9 -0.13 -2.63 4.51; C10 1.16 -0.17 4.08; C11 1.45 1.08 3.45; H12 0.95 2.00 3.74; H13 2.47 1.22 3.09; C14 2.26 -1.12 4.42; H15 3.11 -1.01 3.73; H16 2.63 -0.86 5.43; H17 1.96 -2.17 4.44; C18 -0.41 1.87 1.42; O19 -0.47 3.00 1.96; C20 1.30 -2.01 1.57; O21 1.10 -2.98 2.26; C22 -1.68 -0.99 1.66; O23 -2.77 -1.34 2.09; Ru(s) -0.67 -1.25 -0.09; Ru(s) -1.96 1.16 -0.01; Ru(s) 0.81 1.20 -0.13; Ru(s) -0.61 3.55 -0.14; Ru(s) 0.75 -3.56 -0.10; Ru(s) 2.07 -1.11 0.05; Ru(s) -3.35 -1.19 -0.11; C(l) -3.46 3.49 1.87; C(l) 0.60 5.97 1.86; C(l) -5.99 -1.42 1.86"}}, "notes": ["Where a top lies below the reactants or the products, the barrier is only the rise to the higher of those."], "doubts": ["Some of these results are doubtful; see the notes after them."], "notes_on_the_results": {"doubts": ["Ru(dmbd)(CO)3* has a ligand that touches its Ru only by another atom than the usual C, which is 2.71 Å away.", "In rev-vdW-DF2 1 of 6 starts of Ru(dmbd)(CO)3* didn't stay as they were. The lowest of those became Ru(dmbd)(CO)2* + CO*, 0.32 eV above the given state, which may be short-lived."]}, "run_times": ["a search for a fragment's layers with the learned potential PET-MAD (162 atoms): 6,387 s on 16 vCPUs (Intel Xeon).", "anneals by molecular dynamics, and relaxations with a learned potential, and not DFT (112 atoms): 91 s on one shared H100.", "relaxations with a learned potential, and not DFT (112 atoms): 1 s on one shared H100.", "rev-vdW-DF2 relaxation of a slab in our DFT code, 4 runs (112 atoms): 231 to 380 s each on 16 vCPUs (AMD EPYC, Intel Xeon).", "rev-vdW-DF2 single point on a slab in our DFT code, with a search for lower electronic states, 3 runs (112 to 135 atoms): 95 to 1,151 s each on 16 vCPUs (AMD EPYC, Intel Xeon).", "a search for a fragment's poses with the learned potential PET-MAD (123 atoms): 978 s on 16 vCPUs (AMD EPYC).", "a search for a step's saddles with the learned potential PET-MAD, 2 runs (123 to 135 atoms): 1,180 to 1,497 s each on 16 vCPUs (AMD EPYC, Intel Xeon).", "a search for a fragment's poses among spectators with the learned potential PET-MAD (135 atoms): 1,200 s on 16 vCPUs (Intel Xeon).", "rev-vdW-DF2 search for a saddle and its ends in our DFT code, with the learned potential PET-MAD choosing the steps (135 atoms): 3,286 s on 16 vCPUs (Intel Xeon).", "r²SCAN+rVV10 single point on a slab in our DFT code, with a search for lower electronic states, 2 runs (112 to 135 atoms): 427 to 545 s each on 16 vCPUs (AMD EPYC).", "optB88-vdW single point on a slab in our DFT code, with a search for lower electronic states, 2 runs (112 to 135 atoms): 122 to 497 s each on 16 vCPUs (AMD EPYC, Intel Xeon).", "RPBE single point on a slab in our DFT code, with a search for lower electronic states, 2 runs (112 to 135 atoms): 239 to 420 s each on 16 vCPUs (Intel Xeon).", "rev-vdW-DF2 force constants of an adsorbate by finite differences in our DFT code, 4 runs (135 atoms): 1,355 to 4,355 s each on 16 vCPUs (AMD EPYC, Intel Xeon)."]}